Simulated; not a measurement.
{"formula": "ScRh2P2", "space_group": "I4/mmm", "property": "plasma frequency and Fermi velocity", "method": {"name": "r²SCAN", "program": "The DFT code and BoltzTraP2 26.3.1", "known_error": "In our tests on 28 metals, its plasma frequencies missed the measured ones by 13% in the median and were mostly too high, most of all in the magnets Fe and FeSn, at 1.7 and 2.6 times the measured."}, "notes": ["BoltzTraP2 interpolated the bands from 264 irreducible k-points. The sums over the Fermi surface are at 300 K, without spin–orbit coupling. The plasma frequency is Drude's, unscreened. All electrons are taken to have one mean free path λ, which isn't calculated. Correlations that make electrons heavier are left out."], "structure": {"cell": {"a": 3.905, "c": 9.582}, "sites": [["Sc", "2a", 0, 0, 0], ["Rh", "4d", 0, 0.5, 0.25], ["P", "4e", 0, 0, 0.3887]], "relaxed_in": "r²SCAN", "starting_structure": "a calculated one from the Alexandria database"}, "values": {"plasma_frequency_eV": 4.26, "rms_fermi_velocity_1e5_m_per_s": 4.97, "resistivity_times_mean_free_path_1e-16_ohm_m2": 15.3, "lowest_plasma_frequency_eV": 2.88, "highest_plasma_frequency_eV": 6.15, "resistivity_times_mean_free_path_along_best_axis_1e-16_ohm_m2": 7.57, "resistivity_times_mean_free_path_along_worst_axis_1e-16_ohm_m2": 31.4}, "ground_state": {"method": "r²SCAN", "program": "dft", "energy_above_hull_meV_per_atom": 102, "magnetic_order": "none"}, "notes_on_the_results": {"notes": ["The plasma frequency is 2.88 eV in the ab plane and 6.15 along c, with a root mean square of 4.26. On their own k-mesh, these sums have 0.41 states per eV and atom at the Fermi level.", "The resistivity times λ is 31.4 × 10⁻¹⁶ Ω m² in the ab plane and 7.57 along c, with a harmonic mean of 15.3."]}, "run_times": {"this_property": ["r²SCAN single point with band energies, 3 runs (5 atoms, 576 k-points): from 12 s (bands at 100 k-points) to 17 s (bands at 320 k-points) on 4 vCPUs (Intel Xeon), summing to 44 s.", "BoltzTraP2, band interpolation and Boltzmann transport, 2 runs (5 atoms, 5 bands): 7 s (100 irreducible k-points) and 8 s (264 irreducible k-points) on 4 vCPUs (AMD EPYC).", "Together these used 3.9 vCPU-minutes."]}}